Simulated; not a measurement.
{"material": "amorphous W₃₇Mo₂₆Fe₂₀Si₁₇", "nominal_atomic_percent": {"Fe": 20.0, "Mo": 26.0, "Si": 17.0, "W": 37.0}, "how_its_cells_were_made": "The learned potential PET-OMat-S 1.0 cooled 6 melts of about 100 atoms (starting temperature 2600 to 3100 K) at 29 to 34 K/ps, with its pressure corrected to DFT's, to 45% of their starting temperature, and then to 300 K in a few ps. VASP, in r²SCAN at one k-point, with collinear spin from a ferromagnetic start, then relaxed each glass's atoms and volume at 0 K. So fast a quench leaves more disorder than a real glass has, and the composition may really crystallise or unmix.", "cell": "Number 3 of 6. One cell's values scatter about the glass's.", "atoms_in_the_cell": {"Fe": 20, "Mo": 26, "Si": 17, "W": 37}, "structure": {"method": "A learned potential's quench, relaxed in r²SCAN by VASP.", "cubic_cell_side_angstrom": 11.341, "positions_angstrom": {"Fe": [[3.01, 2.03, 7.04], [3.12, 6.15, 0.21], [1.53, 4.02, 7.45], [0.88, 10.76, 9.79], [9.08, 2.95, 9.0], [5.54, 10.06, 11.12], [7.41, 4.4, 1.4], [5.89, 0.35, 4.23], [8.42, 6.31, 6.34], [9.95, 10.42, 5.25], [1.74, 7.1, 2.21], [9.64, 1.53, 4.41], [6.77, 2.69, 7.37], [2.7, 0.88, 9.5], [6.57, 0.35, 1.8], [5.91, 6.8, 3.06], [6.29, 4.97, 6.66], [7.62, 1.08, 5.59], [4.54, 10.82, 9.06], [2.6, 5.58, 5.65]], "Mo": [[7.63, 10.05, 6.29], [8.53, 6.55, 1.72], [4.53, 7.98, 10.29], [3.52, 5.46, 2.78], [8.94, 7.73, 8.33], [5.35, 1.21, 11.05], [0.75, 1.76, 11.31], [6.72, 8.8, 1.6], [7.39, 2.28, 3.28], [11.17, 10.65, 0.94], [8.6, 3.55, 5.83], [11.04, 10.26, 7.6], [6.36, 7.56, 5.9], [1.95, 6.09, 9.21], [10.6, 6.48, 10.65], [8.25, 8.12, 4.07], [10.47, 8.02, 6.08], [10.26, 9.25, 10.28], [10.84, 8.65, 3.11], [6.42, 6.49, 8.72], [10.42, 5.39, 8.15], [10.02, 3.67, 0.41], [4.4, 9.52, 6.34], [6.18, 3.75, 9.66], [1.38, 8.14, 11.24], [2.66, 3.02, 4.77]], "Si": [[3.48, 0.51, 4.88], [0.22, 7.85, 8.64], [3.12, 1.62, 0.53], [1.12, 7.25, 4.43], [2.44, 3.21, 2.24], [5.66, 4.27, 2.81], [11.0, 11.22, 3.33], [9.24, 8.93, 1.28], [4.35, 5.48, 9.7], [4.73, 1.95, 8.66], [8.04, 4.71, 8.02], [1.82, 9.47, 2.22], [8.65, 10.28, 8.66], [4.83, 5.61, 5.05], [0.35, 3.94, 9.74], [0.45, 5.78, 6.19], [10.92, 6.08, 1.85]], "W": [[11.16, 3.34, 5.69], [5.47, 2.92, 5.11], [0.2, 2.43, 2.87], [8.38, 10.7, 3.18], [0.57, 1.76, 8.29], [2.06, 0.65, 2.69], [10.03, 6.1, 4.32], [4.57, 2.01, 2.69], [7.68, 2.39, 0.01], [7.77, 8.07, 10.64], [3.65, 7.79, 4.35], [5.83, 9.3, 3.94], [9.95, 0.81, 10.01], [9.56, 1.12, 7.13], [0.77, 0.98, 5.42], [4.06, 8.12, 1.65], [4.2, 7.01, 7.46], [2.67, 9.11, 8.93], [5.37, 0.51, 6.71], [5.89, 6.18, 0.42], [8.31, 5.32, 10.43], [6.24, 9.22, 8.42], [1.27, 4.7, 0.66], [4.06, 4.31, 7.36], [7.11, 0.86, 8.95], [2.85, 10.48, 0.04], [2.27, 10.98, 7.23], [4.45, 3.89, 0.62], [2.9, 3.36, 9.81], [7.43, 5.24, 4.24], [9.41, 1.28, 1.63], [1.43, 9.81, 4.83], [8.05, 10.8, 11.3], [4.31, 10.69, 2.24], [9.44, 3.91, 3.02], [1.86, 8.0, 6.72], [0.97, 4.85, 3.65]]}}, "density": {"method": "The volume that VASP's r²SCAN gave after the learned potential's quench.", "known_error": "Against 31 measured amorphous metals it was 3% high on average, and its root-mean-square error in a change was 9%.", "g_per_cm3": 12.4}}